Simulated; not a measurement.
{"film": "amorphous InGaZnO₄", "defect": "an oxygen vacancy", "series": "Oxygen vacancies in amorphous InGaZnO₄, from site to site", "method": "Plane-wave PAW DFT in our DFT code, at the one k-point (¼, ¼, ¼) and at the film's own fixed lattice. r²SCAN found the structures, with the middle of a smooth cutoff at 330 eV in the searches and then at 540 eV. HSE06, DD-PBE0 and HISS are single points at those structures, at 510 eV. DD-PBE0 has 1/ε∞ = 0.276 of exact exchange, by the film's calculated ε∞, and HISS is a double range-separated hybrid. An even number of electrons was relaxed without spin, and then tested for a lower magnetic state in r²SCAN, but in the hybrids only at saddles with a narrow gap. \"HSE06, relaxed\" is no single point, but has each structure converged again in HSE06. At each charge DFT relaxed starting structures about the site, and for a full shell that stayed there a learned potential proposed more. The lowest form at the site was taken, which needn't be the lowest in the cell. Where hops were searched, it then settled, step by step, into any lower minimum that it reaches with its electrons kept, either over less than 0.2 eV or, if that minimum is no hop away, by a way no higher than its lowest hop. Values are for the settled form unless they say otherwise. A vacancy lies at that O site of the perfect film which is left over when all O are matched to those by the least movement, so it can move while trapped electrons stay on some of the same metals. An ionised one often settles at another site, and its main level then includes that move. Annealing, which wasn't done, would let an ionised one find lower sites and the glass close up further about it, and so raise its levels. A formation energy has the Fermi level at the conduction edge, counts O from ½O₂ and H from ½H₂ at rest, and has Kumagai and Oba's correction for a charge's images. A level (q/q′) is the Fermi level at which those charges tie. Levels are counted from the same method's conduction edge in the perfect cell, with its atoms at rest, so a negative one is in the gap and a positive one in the band. That edge is at Γ, from a 2×2×2 mesh. Electrons that spread over more than a quarter of the atoms are the band's, and give no value. Atoms' shares and charges, lengths and harmonic wavenumbers are r²SCAN's. A free energy adds the ideal gas and three modes for each atom that comes or goes, and no other change in the film's vibrations or edges. To see whether the glass itself had relaxed, each full shell's form was undone, with any missing O put back in the best of up to 25 holes. A form one hop away wasn't, and may include such a gain. It's the end of one of the lowest few hops, and others may end lower. In, Ga and Zn count as bonded to O within 2.65, 2.35 and 2.5 Å, and to H within 2.45, 2.2 and 2.25. A bond to O is broken or made if it passes that by 0.15 Å on both sides. Coordinates are in Å from the O, the vacant site, the H or the middle of two H.", "film's_making": "The film is modelled by 8 cubic, periodic and stoichiometric cells of 168 atoms, with no surface and no hydrogen of their own. A learned potential cooled each from a melt, at 10 K/ps from 1,900 to 700 K, at no pressure. r²SCAN relaxed the cells to zero pressure, though a cube keeps a shear stress of about 1 GPa, and aged them: it put a vacancy (neutral, and +2) or a proton at each O, or a hydride beside each metal atom, relaxed, undid that and relaxed again, and kept any form that was over 0.04 eV lower with no O–O or metal–metal bond. A wider search can still find lower ones. A sputtered or ALD film isn't made so, and its structure may differ.", "known_errors": "At 34 sites r²SCAN's search was repeated with twice the effort and another seed. Of their 60 forms, 49 kept their energy within 0.05 eV. Seven came out lower, by up to 0.4 eV (about 30% of r²SCAN's gap), and four higher, by up to 0.75. Forms in five compositions were relaxed again in cells eight times as large, in r²SCAN at the lower cutoff and with no new search. Some bare vacancies then gave their electrons to the band, and fell by 0.4 to 1.5 eV (30% of r²SCAN's gap or more), so the small cell can hold forms that a film wouldn't. They were all three neutral ones whose filled level lay within 0.3 eV of the conduction edge, three of 13 from there to 0.7, and seven of nine at +1 within 0.6, but none of 13 deeper forms. With electrons kept at the defect, 39 levels moved by 0.05 eV (root mean square; 4% of that gap), and 81 formation energies by 0.06, but 20 others, in which more than five atoms move over 0.5 Å, by 0.18 (15%). At the same structures, 16 r²SCAN levels differed in VASP by 0.04 eV, and 40 formation energies by 0.07 (root mean squares; 3 and 5% of the gap). From each method's conduction edge, 29 levels lay on average 0.57 eV higher in r²SCAN than in the RPA with G₀W₀'s edge, and 0.40 higher in HSE06 (19 and 14% of G₀W₀'s gap). DD-PBE0's and HISS's differed from the RPA's by 2 and 5% of it (root mean squares), though their gaps are 17% wider. Where the ionised vacancy barely stays at its site, how far it settles depends on the search. ", "lab_check": "We found no measured thermodynamic level or formation energy of this defect in an amorphous film, so those and their trends with composition are unchecked. In crystalline ZnO, each method makes the vacancy deep, with no stable +1 charge, as is observed. Its filled level's depth there was 32% (1.0 eV) less than its absorption peak's energy in HSE06, which misses our bar of 0.8 eV, and 9 to 11% less in DD-PBE0 and HISS. With no bar set, 53 neutral vacancies' filled levels in amorphous InGaZnO₄ were compared with the mean optical depths of states in two sorts of transistor, which were put down to vacancies only by comparison with DFT. On average HSE06's were 17 and 31% too shallow, DD-PBE0's 36 and 13% too deep, and HISS's within 15%. HSE06's gap of amorphous InGaZnO₄ is 21% under measured ones, and DD-PBE0's and HISS's are 8 to 9% over.", "cell": {"atoms": "In24 Ga24 Zn24 O96", "side_Å": 12.75, "film's_density_g/cm³": 5.84}, "site": "cell 6, site 166 (InGaZn2), an O that was chosen at random, apart from its cell's others", "that_O_in_the_perfect_film": {"its_metals_(and_how_many_O_each_has)": "Ga at 1.89 Å (5 O), Zn at 2.07 Å (4 O), In at 2.13 Å (6 O), Zn at 2.15 Å (5 O)", "Bader_charge_e": -1.31, "electron's_potential_energy_over_the_mean_at_O_eV": 0.09, "atoms_within_3.5_Å_xyz": "O 0.00 0.00 0.00; Ga 0.67 1.26 1.24; Zn -1.39 0.20 -1.52; In 1.83 -0.99 -0.46; Zn -1.83 -0.42 1.04; O 2.45 0.95 0.39; O -0.93 0.96 2.32; O -1.70 -2.33 0.31; O -0.81 2.03 -2.01; O -2.99 0.23 -0.43; O 1.71 -0.43 -2.66; O -1.05 -1.29 -2.76; Zn -0.87 -2.85 -1.31; O 0.26 3.09 1.10; Zn 1.00 1.43 -2.80; O 1.13 -2.98 -1.19; O 2.35 -2.16 1.30"}, "cell's_gap_eV": {"r²SCAN": 1.39, "HSE06": 2.47, "DD-PBE0": 3.43, "HISS": 3.43, "HSE06, relaxed": 2.52}, "calculated_static_permittivity_in_the_correction": 13.1, "charges": [{"charge": "+2", "starting_structures": "28, of which 1 went to another place or bonding", "has_settled_at_another_O_site": {"its_metals_(and_how_many_O_each_has)": "Zn at 1.94 Å (5 O), Ga at 1.95 Å (5 O), Ga at 2.02 Å (5 O), Zn at 2.08 Å (5 O)", "Bader_charge_e": -1.32, "electron's_potential_energy_over_the_mean_at_O_eV": 0.23}, "from_the_chosen_site_Å": 2.68, "film's_change": {"furthest_move": "O by 2.52 Å", "move_over_0.5_Å": "5 O, 1 Zn and 1 In", "bonds_broken": "2 In–O, 2 Ga–O and 4 Zn–O", "bonds_made": "3 In–O, 1 Ga–O and 4 Zn–O"}, "atoms_within_3.5_Å_xyz": "O -1.67 -0.17 0.66; Zn -0.24 -1.39 1.27; Ga 1.89 0.32 -1.26; Ga -1.52 1.65 0.73; O 0.98 -1.05 -2.05; O 1.21 2.04 -1.16; O 2.59 0.64 0.49; O -1.61 1.87 -1.14; Zn -2.44 0.01 -1.22; O 1.65 -2.02 1.45; O -0.30 2.71 1.59; O -1.40 -2.81 0.82; Ga 2.57 -0.49 1.97; In 1.75 2.65 1.14", "formation_energy_eV": {"r²SCAN": 2.47, "HSE06": 2.63, "DD-PBE0": 3.48, "HISS": 3.69, "HSE06, relaxed": 2.65}, "of_which_the_images'_correction_in_r²SCAN_eV": 0.41, "formation_energy_at_the_chosen_site,_before_it_settles_eV": {"r²SCAN": 2.74, "HSE06": 2.92, "DD-PBE0": 3.77, "HISS": 3.93}}, {"charge": "+1", "starting_structures": "3, of which 3 gave electrons to the conduction band", "no_form": "r²SCAN found none here, and the hybrids weren't tried."}, {"charge": "0", "starting_structures": "35, of which 17 gave electrons to the conduction band", "trapped_electrons": {"in_a_bond_whose_level_is_mixed_with_r²SCAN's_highest_valence_state,_or_lies_under_it": "In with 3 O (and gains 0.55 e), Ga with 3 O (and gains 0.71 e)", "closest_of_those_metals": "In–Ga at 2.68 Å, against 3.05 in the perfect film"}, "film's_change": {"furthest_move": "O by 1.53 Å", "move_over_0.5_Å": "3 O and 1 In", "bonds_broken": "2 In–O, 1 Ga–O and 2 Zn–O", "bonds_made": "2 In–O"}, "atoms_within_3.5_Å_xyz": "Ga 0.62 1.11 1.25; In 2.18 -0.63 -0.05; O -1.00 0.79 2.08; Zn -2.25 -0.32 1.04; Zn -1.79 0.18 -1.77; O -1.50 -2.05 0.35; O -0.84 1.89 -1.93; O -0.99 -1.30 -2.66; Zn -0.79 -2.81 -1.26; O 1.72 -0.43 -2.66; O 0.36 2.99 1.11; Zn 0.99 1.38 -2.75; O -3.26 0.30 -0.54", "trapped_electrons'_Kohn–Sham_level_eV": {"HSE06": -2.26, "DD-PBE0": -3.16, "HISS": -2.98, "HSE06, relaxed": -2.31}, "formation_energy_eV": {"r²SCAN": 3.59, "HSE06": 3.35, "DD-PBE0": 3.38, "HISS": 3.54, "HSE06, relaxed": 3.33}}], "level_(+2/0)_from_the_conduction_edge_eV": {"r²SCAN": 0.56, "HSE06": 0.36, "DD-PBE0": -0.05, "HISS": -0.08, "HSE06, relaxed": 0.34}, "stable_charge_at_the_conduction_edge,_before_any_hop": {"r²SCAN": "+2", "HSE06": "+2", "DD-PBE0": "0", "HISS": "0", "HSE06, relaxed": "+2"}, "those_methods_agree_on_it": false, "levels_with_every_charge_at_the_chosen_site_eV": {"(+2/0)": {"r²SCAN": 0.42, "HSE06": 0.21, "DD-PBE0": -0.2, "HISS": -0.2}}, "notes": ["At charge +2, it settled further once its search was pooled with another in this cell.", "At charge +2, the film doesn't go back once the defect is undone, but in r²SCAN stays 0.20 eV over where it began."], "note_on_the_runs": "A run of rough relaxations has up to four, with the time of all and the steps of the longest.", "run_times": ["rough r²SCAN relaxations of a search, in our DFT code, 15 runs (167 to 168 atoms): 53 to 877 s each on 4 vCPUs (AMD EPYC, AMD EPYC 9755, Intel Xeon).", "relaxations with a learned potential, and not DFT, 2 runs (167 atoms): 6 to 7 s each on one shared H100.", "rough r²SCAN relaxations of a search, in our DFT code, 27 runs (167 to 168 atoms): 64 to 669 s each on 8 vCPUs (AMD EPYC).", "r²SCAN relaxation and single point, in our DFT code, 4 runs (167 to 168 atoms): 148 to 251 s each on 8 vCPUs (AMD EPYC, AMD EPYC 9755).", "single points in HSE06, DD-PBE0, HISS, with the search for lower states, in our DFT code (167 atoms): 39 s on one H100.", "HSE06 relaxation and single point, in our DFT code (167 atoms): 23 s on one H100.", "single points in HSE06, DD-PBE0, HISS, with the search for lower states, in our DFT code, 3 runs (167 to 168 atoms): 39 to 52 s each on one H200.", "HSE06 relaxation and single point, in our DFT code, 3 runs (167 to 168 atoms): 20 to 22 s each on one H200.", "the molecule O₂ in each method, in our DFT code (2 atoms): 231 s on 8 vCPUs (AMD EPYC).", "r²SCAN force constants by finite differences, in our DFT code (168 atoms): 204 s on 8 vCPUs (AMD EPYC).", "r²SCAN relaxation and single point, in our DFT code (168 atoms): 17 s on one H100.", "single points in r²SCAN, HSE06, DD-PBE0, HISS, with the search for lower states, in our DFT code (168 atoms): 146 s on one H100.", "single points in HSE06, with the search for lower states, in our DFT code (168 atoms): 40 s on one H100."]}